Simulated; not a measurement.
{"formula": "Li2ErYSe4", "space_group": "P2/m", "property": "band gap", "method": {"name": "HSE06, without phonons or spin–orbit coupling", "program": "our DFT code", "known_error": "In our tests on six semiconductors with 4f electrons in the core, HSE06's gap was narrower than the measured one, mostly an edge of absorption, by 0.35 eV on average and by up to 0.6."}, "notes": ["HSE06's band edges were sought on its k-mesh, at points where the ground state's bands lie at or near their edges, and where its own levels pointed to a narrower gap. So a place that symmetry doesn't fix is usually taken from those bands, and is only rough.", "Real 4f levels can lie within the gap, and absorb light below it.", "Coordinates of k are in the reciprocal axes of the conventional cell.", "The remaining notes are on the crystal's structure and ground state.", "Er is calculated as trivalent, with its 4f electrons held in the core, so their moment and levels are left out. Its PAW file is pslibrary's, regenerated with an added f projector that was set by agreement with VASP."], "structure": {"cell": {"a": 6.891, "b": 4.041, "c": 7, "beta": 109.79}, "sites": [["Li", "1a", 0, 0, 0], ["Li", "1f", 0, 0.5, 0.5], ["Er", "1e", 0.5, 0.5, 0], ["Y", "1g", 0.5, 0, 0.5], ["Se", "2m", 0.2501, 0, 0.7525], ["Se", "2n", 0.2488, 0.5, 0.2472]], "relaxed_in": "r²SCAN", "starting_structure": "a calculated one from the Alexandria database"}, "values": {"band_gap_eV": 2.4, "gap_type": "indirect, but nearly direct", "valence_top_at": "near k = (0, 0.05, 0)", "conduction_bottom_at": "zone-boundary point k = (0.5, 0.5, −0.5)", "least_direct_gap_eV": 2.42, "least_direct_gap_at": "Γ"}, "ground_state": {"method": "r²SCAN", "program": "our DFT code", "energy_above_hull_meV_per_atom": 0, "band_gap_eV": 2.0, "magnetic_order_without_4f_moments": "none"}, "run_times": {"this_property": ["Our DFT code, HSE06 single point with band energies (8 atoms, 54 k-points, bands at 3 k-points): 76 s on 16 vCPUs (Intel Xeon)."]}}